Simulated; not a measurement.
{"formula": "Ba6TeSe3S2", "space_group": "C2/m", "property": "Seebeck coefficient against doping and temperature", "of": {"carriers": "holes"}, "method": {"name": "Boltzmann equation at a constant relaxation time, on r²SCAN's bands with spin–orbit coupling and without rVV10", "program": "The DFT code and BoltzTraP2 26.3.1", "known_error": "In our only tests with gaps over 1 eV in r²SCAN, on three oxides and TiCoSb, whose gaps reach 2.2 eV, it fell short of all 14 measured coefficients, typically by a third. Our checks add no k-points between the lines that a note describes, so a value can occasionally be off by several times what they show, above all where many bands cross near an edge, as in a supercell."}, "notes": ["Each mass is that of one parabolic band with as many holes and the same conductivity or Seebeck coefficient.", "While one sign of carrier conducts, the coefficient depends on how the relaxation time changes with energy, and not on its length. The second set of values has scattering in proportion to the density of states, which in doped crystals missed measurements by more, nearly always falling short, and sometimes had the wrong sign.", "The highest power factor is sought among the dopings of 10¹⁷ to 10²¹ per cm³ that give the coefficient the carriers' own sign, and leave the Fermi level within 0.5 eV of the gap.", "Doping only moves the Fermi level in the static crystal's bands, which is crude at 10²¹ per cm³. Phonon drag and polarons are left out, and whether the crystal can be so doped or so heated isn't calculated.", "The remaining notes are on the crystal's structure and ground state.", "The gap in r²SCAN+rVV10 is typically 20 to 30% too narrow, by our tests.", "With spin–orbit coupling a gap in r²SCAN+rVV10 is usually too narrow, so it needn't be nearer the real one than the gap without."], "caution": "Some of these results are doubtful; see the notes after them.", "values": {"net_doping_per_cm3": [1e+18, 1e+19, 1e+20, 1e+21], "seebeck_coefficient_microvolt_per_K": {"300 K": [472, 277, 104, 37], "600 K": [565, 368, 183, 72], "900 K": [632, 434, 244, 102]}, "seebeck_coefficient_with_scattering_by_density_of_states_microvolt_per_K": {"300 K": [415, 224, 68, -16], "600 K": [504, 307, 120, -12], "900 K": [558, 360, 167, 9]}, "seebeck_coefficient_by_axis_microvolt_per_K": {"best conducting": {"300 K": [473, 278, 102, 27], "600 K": [558, 360, 172, 56], "900 K": [618, 421, 230, 88]}, "second": {"300 K": [472, 277, 101, 34], "600 K": [556, 359, 171, 68], "900 K": [616, 418, 227, 100]}, "third": {"300 K": [453, 265, 178, 63], "600 K": [702, 507, 332, 109], "900 K": [762, 564, 365, 134]}}, "conductivity_over_relaxation_time_1e18_per_ohm_m_s": {"300 K": [0.046, 0.45, 3.9, 20], "600 K": [0.036, 0.36, 3.2, 19], "900 K": [0.028, 0.27, 2.6, 16]}, "conductivity_over_relaxation_time_by_axis_1e18_per_ohm_m_s": {"best conducting": {"300 K": [0.076, 0.75, 6.6, 27], "600 K": [0.059, 0.59, 5.2, 25], "900 K": [0.043, 0.43, 3.9, 22]}, "second": {"300 K": [0.056, 0.55, 4.8, 20], "600 K": [0.043, 0.43, 3.8, 18], "900 K": [0.031, 0.31, 2.8, 16]}, "third": {"300 K": [0.0043, 0.04, 0.31, 13], "600 K": [0.0056, 0.056, 0.64, 13], "900 K": [0.0083, 0.083, 0.9, 11]}}, "undoped_seebeck_coefficient_microvolt_per_K": {"900 K": -505}, "undoped_seebeck_coefficient_with_scattering_by_density_of_states_microvolt_per_K": {"900 K": -462}, "undoped_seebeck_coefficient_by_axis_microvolt_per_K": {"best conducting": {"900 K": -260}, "second": {"900 K": -445}, "third": {"900 K": -968}}, "undoped_conductivity_over_relaxation_time_1e18_per_ohm_m_s": {"900 K": 4.5e-05}, "undoped_conductivity_over_relaxation_time_by_axis_1e18_per_ohm_m_s": {"best conducting": {"900 K": 5.3e-05}, "second": {"900 K": 4.7e-05}, "third": {"900 K": 3.4e-05}}, "undoped_carriers_of_each_sign_per_cm3": {"900 K": 500000000000000.0}, "fermi_level_below_the_valence_band_top_eV": {"300 K": [-0.08, -0.01, 0.08, 0.29], "600 K": [-0.22, -0.1, 0.04, 0.27], "900 K": [-0.39, -0.21, -0.02, 0.23]}, "conductivity_mass_in_electron_masses": {"300 K": [0.62, 0.63, 0.72, 1.4], "600 K": [0.78, 0.79, 0.87, 1.5], "900 K": [1.0, 1.0, 1.1, 1.7]}, "seebeck_mass_in_electron_masses": {"300 K": [0.85, 0.85, 0.81, 1.2], "600 K": [0.87, 0.87, 0.89, 1.2], "900 K": [0.97, 0.98, 1.0, 1.2]}, "highest_power_factor_over_relaxation_time_1e10_W_per_m_K2_s": {"300 K": 4.8, "600 K": 11, "900 K": 19}, "doping_at_that_power_factor_per_cm3": {"300 K": 4e+19, "600 K": 2e+20, "900 K": 4e+20}, "seebeck_coefficient_at_that_power_factor_microvolt_per_K": {"300 K": 160, "600 K": 147, "900 K": 148}, "gap_of_these_bands_eV": 1.95}, "structure": {"cell": {"a": 20.36, "b": 4.671, "c": 9.36, "beta": 103.25}, "sites": [["Ba", "4i", 0.1692, 0, 0.5786], ["Ba", "4i", 0.1714, 0, 0.0923], ["Ba", "4i", 0.4971, 0, 0.7367], ["Te", "2a", 0, 0, 0], ["Se", "2c", 0, 0, 0.5], ["Se", "4i", 0.3349, 0, 0.169], ["S", "4i", 0.3315, 0, 0.6632]], "relaxed_in": "r²SCAN+rVV10", "starting_structure": "a calculated one from the Alexandria database"}, "ground_state": {"method": "r²SCAN+rVV10", "program": "dft", "energy_above_hull_meV_per_atom": 25, "magnetic_order": "none"}, "notes_on_the_results": {"notes": ["The bands have a gap of 1.95 eV, against a gap of 2.13 eV without spin–orbit coupling.", "Within 0.3 eV of their top, the valence bands have maxima at Γ (one valley) and at Γ (one valley, 0.16 eV lower).", "The sums count the calculated bands' states within 1.2 eV of the band edges, with BoltzTraP2's limit on the Fermi function's argument (fd._FD_XMAX) set to 60. For the second set, our script finds the mean squared velocity at each energy in bins of 0.005 meV, on up to eight randomly shifted k-meshes.", "BoltzTraP2 interpolated the bands from 1,409 k-points that symmetry leaves distinct, and misses further points near the edges by about 1 meV. The crystal's lattice planes lie up to 9.9 Å apart, so each k-point near a band edge was put on a line of 16 across the zone, at right angles to those planes. As a check, the sums were repeated with lines of half as many, and with a Fourier series that is smoother from one line to the next, each time with other random shifts. That changes the given tables of Seebeck coefficients and conductivities by 4% or less, with a coefficient's size taken as at least 86 μV/K and at most 500.", "The undoped values hang on the gap, and the coefficient above all on the assumption that electrons and holes have the same relaxation time. At 900 K they hold only for a perfect crystal, since a real one's defects can outnumber so few carriers. At 300 and 600 K so few carriers cross the gap that they aren't given.", "The values without an axis are for grains of all orientations side by side. In so low a symmetry the axes are the conductivity's principal ones, which are found anew at each doping and temperature. It can conduct under 5% as well along the third as it does at best, so the coefficient there is of little use."]}, "run_times": {"this_property": ["r²SCAN single point, 2 runs (12 atoms): 11 s (25 k-points) and 27 s (96 k-points) on 4 vCPUs (AMD EPYC).", "r²SCAN single point with band energies (12 atoms, 25 k-points, bands at 62 k-points): 11 s on 16 vCPUs (AMD EPYC).", "r²SCAN single point with band energies, 2 runs (12 atoms, 25 k-points): 14 s (bands at 10 k-points) and 22 s (bands at 33 k-points) on 4 vCPUs (AMD EPYC).", "r²SCAN+SOC single point with band energies, 4 runs (12 atoms, 25 k-points): from 14 s (bands at 8 k-points) to 3.1 min (bands at 260 k-points) on 16 vCPUs (AMD EPYC), summing to 5.7 min.", "r²SCAN+SOC single point with band energies, 4 runs (12 atoms, 25 k-points): from 2.0 min (bands at 249 k-points) to 15 min (bands at 250 k-points) on 16 vCPUs (Intel Xeon), summing to 28 min.", "BoltzTraP2, band interpolation and Boltzmann transport, 3 runs (12 atoms, 13 bands): from 27 s (724 irreducible k-points) to 41 s (1,409 irreducible k-points) on 4 vCPUs (AMD EPYC), summing to 96 s.", "BoltzTraP2, band interpolation and search for valleys (12 atoms, 13 bands, 418 irreducible k-points): 10 s on 4 vCPUs (AMD EPYC).", "Together these used 9.3 vCPU-hours."]}}